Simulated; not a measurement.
{"formula": "NbWMo2B4", "space_group": "Amm2", "property": "optical response and colour of a metal", "method": {"name": "r²SCAN", "program": "dft", "known_error": "In our tests on 21 metals, its reflectance near 633 nm missed the measured one by 4 percentage points in the median, but by 19 to 28 in copper, TiN and AuAl₂, and in an earlier test by 38 in VN."}, "notes": ["The spectrum is that of independent particles, without local fields or spin–orbit coupling. The free electrons' damping isn't calculated, but taken as 0.1 eV. The transitions between bands are smeared by 0.1 eV, and their lifetimes, which would smooth peaks and dips, are left out.", "A reflectance is a flat surface's at normal incidence, and the colour is that of its mirror reflection in daylight. They and ε are means over polarisations. The film is free-standing and has that mean ε, and the sunlight is AM1.5G. The sphere is far smaller than the wavelength, and a value for a range is a mean over photon energy.", "The lowest plasmon is taken as the first energy at which ε₁ rises through zero with an ε₂ under 2, or under 5 if that zero is sharp."], "values": {"unscreened_plasma_energy_of_free_electrons_eV": 5.6, "least_unscreened_plasma_energy_over_polarisations_eV": 5.46, "polarisation_of_plasmon_and_onset": "none, as they are those of the mean ε", "lowest_plasmon_eV": null, "interband_onset_eV": null, "reflectance_percent": {"450 nm": 50, "550 nm": 52, "633 nm": 56, "650 nm": 58}, "permittivity_at_633_nm": {"ε1": -3.4, "ε2": 18}, "interband_ε2": {"0.5 eV": 89, "0.75 eV": 55, "1 eV": 39, "1.25 eV": 29, "1.5 eV": 26, "2 eV": 17, "3 eV": 14, "5 eV": 17}, "plasmonic_quality_−ε1/ε2_at_633_nm": 0.19, "colour_CIELAB": {"L*": 78, "a*": 1, "b*": 2, "C*": 3}, "sunlight_absorbed_by_an_opaque_piece_percent": 37, "daylight_through_a_10_nm_film_percent": 25, "width_of_hyperbolic_range_eV": 0.0, "absorption_of_a_small_sphere_in_water_um2_per_um3": {"400 to 700 nm": 15, "700 to 1350 nm": 4.4}, "mean_interband_ε2_from_800_to_2500_nm": 43}, "structure": {"cell": {"a": 6.196, "b": 3.19, "c": 8.547}, "sites": [["Nb", "2a", 0, 0, 0], ["W", "2b", 0.5, 0, 0.0025], ["Mo", "4c", 0.2537, 0, 0.2912], ["B", "2a", 0, 0, 0.7054], ["B", "2b", 0.5, 0, 0.7072], ["B", "4c", 0.2524, 0, 0.5874]], "relaxed_in": "r²SCAN", "starting_structure": "a calculated one, made by putting other elements into a structure from the Materials Project or the Crystallography Open Database and relaxing it with the learned potential PET-OMat"}, "ground_state": {"method": "r²SCAN", "program": "dft", "energy_above_hull_meV_per_atom": 6, "magnetic_order": "none"}, "notes_on_the_results": {"notes": ["The free electrons' plasma energy is 5.60 eV (5.7 along a, 5.5 along b and 5.6 along c). The mean ε₁ first rises through zero at 2.30 eV, but with an ε₂ of 18 that is too damped to count as a plasmon. The mean ε has no plasmon up to 24 eV.", "Up to 8 eV, the mean ε₂ of the transitions between bands has a local peak of 17 at 4.9 eV. It is already over 1 at 0.3 eV, the lowest energy that is looked at, so no onset is given.", "At 633 nm, by axis, ε is −8.4 + 18i along a, −0.24 + 22i along b and −1.6 + 13i along c. Depending on the polarisation, it reflects 63% along a, 56% along b and 50% along c, a contrast of 13 points.", "The absorption of a small sphere of it in water has no strong, clear peak between 0.5 and 5 eV. The sphere's plasmon needs ε₁ near −3.5 and a small ε₂.", "From 1.98 eV to 3.11 eV, ε₁ is negative for one polarisation and positive for another, and that is the widest of several such stretches. But to count as hyperbolic it has to be larger in size than ε₂ in both, and no such range is 0.05 eV wide. Within that stretch it comes nearest at 2.52 eV, where ε is −4.6 + 16i along a, 0.87 + 18i along b and 5.3 + 18i along c."]}, "run_times": {"this_property": ["r²SCAN single point with independent-particle optics (8 atoms, 750 k-points, 86 bands, k·p interpolation between the k-points): 1.9 min on 4 vCPUs (AMD EPYC)."]}}